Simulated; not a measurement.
{"formula": "Mg3IrPt2", "space_group": "Cmmm", "property": "optical response and colour of a metal", "method": {"name": "r²SCAN", "program": "dft", "known_error": "In our tests on 21 metals, its reflectance near 633 nm missed the measured one by 4 percentage points in the median, but by 19 to 28 in copper, TiN and AuAl₂, and in an earlier test by 38 in VN."}, "notes": ["The spectrum is that of independent particles, without local fields or spin–orbit coupling. The free electrons' damping isn't calculated, but taken as 0.1 eV. The transitions between bands are smeared by 0.1 eV, and their lifetimes, which would smooth peaks and dips, are left out.", "A reflectance is a flat surface's at normal incidence, and the colour is that of its mirror reflection in daylight. They and ε are means over polarisations. The film is free-standing and has that mean ε, and the sunlight is AM1.5G. The sphere is far smaller than the wavelength, and a value for a range is a mean over photon energy.", "The lowest plasmon is taken as the first energy at which ε₁ rises through zero with an ε₂ under 2, or under 5 if that zero is sharp. The strongest peak of energy loss can lie far higher. Over 8 eV ε₁ often grazes zero, so the plasmon can be many eV wide, and another zero could have counted. Its energy hasn't been tested against measurement."], "structure": {"cell": {"a": 4.412, "b": 13.236, "c": 6.208}, "sites": [["Mg", "4k", 0, 0, 0.2448], ["Mg", "8n", 0, 0.3321, 0.2446], ["Ir", "4i", 0, 0.1664, 0], ["Pt", "2b", 0.5, 0, 0], ["Pt", "2c", 0.5, 0, 0.5], ["Pt", "4j", 0, 0.1655, 0.5]], "relaxed_in": "r²SCAN", "starting_structure": "a guess, made by putting other elements into another crystal's structure, and relaxing or resizing it with learned potentials"}, "values": {"unscreened_plasma_energy_of_free_electrons_eV": 5.74, "least_unscreened_plasma_energy_over_polarisations_eV": 5.46, "polarisation_of_plasmon_and_onset": "none, as they are those of the mean ε", "lowest_plasmon_eV": 16.17, "interband_onset_eV": null, "reflectance_percent": {"450 nm": 59, "550 nm": 66, "633 nm": 69, "650 nm": 69}, "permittivity_at_633_nm": {"ε1": -13, "ε2": 19}, "interband_ε2": {"0.5 eV": 56, "0.75 eV": 51, "1 eV": 45, "1.25 eV": 31, "1.5 eV": 27, "2 eV": 18, "3 eV": 9.0, "5 eV": 5.5}, "plasmonic_quality_−ε1/ε2_at_633_nm": 0.68, "colour_CIELAB": {"L*": 85, "a*": 0, "b*": 6, "C*": 6}, "sunlight_absorbed_by_an_opaque_piece_percent": 31, "daylight_through_a_10_nm_film_percent": 26, "width_of_hyperbolic_range_eV": 0.0, "absorption_of_a_small_sphere_in_water_um2_per_um3": {"400 to 700 nm": 20, "700 to 1350 nm": 3.9}, "mean_interband_ε2_from_800_to_2500_nm": 41}, "ground_state": {"method": "r²SCAN", "program": "dft", "energy_above_hull_meV_per_atom": 18, "magnetic_order": "none"}, "notes_on_the_results": {"notes": ["The free electrons' plasma energy is 5.74 eV (5.9 along a, 5.8 along b and 5.5 along c). The mean ε₁ first rises through zero at 7.04 eV, but with an ε₂ of 2.8 that is too damped to count as a plasmon. With such a loss a zero counts only if its width is under a fifth of its energy, and this one's width is 5.00 eV. The lowest zero that is sharp, or has little loss, is the plasmon at 16.17 eV.", "The mean ε₂ of the transitions between bands is already over 1 at 0.3 eV, the lowest energy that is looked at, so no onset is given. A clear window, in which it stays under 1 just above the plasmon, is looked for only where the plasmon lies under 5 eV.", "At 633 nm, depending on the polarisation, it reflects 70% along a, 70% along b and 66% along c, a contrast of 5 points by the unrounded values.", "The absorption of a small sphere of it in water has no strong, clear peak between 0.5 and 5 eV, but rises to 84 μm² per μm³ by 5 eV. The sphere's plasmon needs ε₁ near −3.5 and a small ε₂.", "From 7.00 eV to 7.08 eV, ε₁ is negative for one polarisation and positive for another. But to count as hyperbolic it has to be larger in size than ε₂ in both, and no such range is 0.05 eV wide. Within that stretch it comes nearest at 7.04 eV, where ε is 0.05 + 2.8i along a, 0.00 + 2.8i along b and −0.06 + 2.8i along c."]}, "run_times": {"this_property": ["r²SCAN single point with independent-particle optics (12 atoms, 320 k-points, 80-point k-mesh for the optics, 170 bands, k·p interpolation between the k-points): 2.6 min on 4 vCPUs (AMD EPYC)."]}}